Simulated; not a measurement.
{"formula": "Pd5Pt2Al", "space_group": "Pbam", "property": "orbital make-up of the electronic states", "method": {"name": "r²SCAN, with Löwdin's projections of the states", "program": "our DFT code", "known_error": "In our tests on 61 crystals, our DFT code and VASP agreed within 0.05 eV on a centre and 1 point on a share nine times in ten, but another choice of orbitals often changes a share by 10 to 60% of itself, and typically moves a centre by 0.1 eV, or by 0.3 for an early metal's d and 0.7 for a metal's p."}, "notes": ["Our DFT code projects the states on free atoms' orbitals, made orthogonal by Löwdin's method, and our own script averages over energy, so counts and shares are approximate.", "A shell's centre is the mean energy of the middle 80% of its filled states, over all its element's atoms, and its marks are the means around their 10% and 90% points. Its count includes its share of the bonds, so a formally empty shell has one too.", "Energies are from the Fermi level, and states are counted down to −12 eV, or −17 for Al 3p. A shell may have gaps between its marks, so its centre is a mean and needn't be a level. Weight in a distant band can pull a mark far out, and the centre too.", "Densities of states are of both spins, and are converged to about 5%, except beside narrow peaks and in dips. Those at the Fermi level are averaged over about 0.1 eV, so beside a steep edge they take in its tail.", "The rest of the states lies in shells that aren't named, such as most elements' outer s, or in no orbital, as between the atoms. Most metals' empty p shells aren't projected on, so their neighbours' counts and shares take in part of that weight.", "These states are calculated without spin–orbit coupling, which would split Pt 5d."], "values": {"filled_shells": {"Pd 4d": {"electrons_per_atom": 9.3, "centre_eV": -2.77, "lower_mark_eV": -5.0, "upper_mark_eV": -0.6}, "Pt 5d": {"electrons_per_atom": 9.0, "centre_eV": -3.05, "lower_mark_eV": -5.2, "upper_mark_eV": -0.7}, "Al 3p": {"electrons_per_atom": 2.0, "centre_eV": -4.24, "lower_mark_eV": -6.4, "upper_mark_eV": -1.4}}, "states_at_the_fermi_level_per_eV_per_atom": 1.1, "mean_states_per_eV_per_atom_in_ranges_from_the_fermi_level": {"−1.5 to 0 eV": 1.43, "−0.3 to 0 eV": 1.36, "0 to 0.3 eV": 0.69, "0 to 1.5 eV": 0.39}, "shares_at_the_fermi_level_percent": {"Pd 4d": 63, "Pt 5d": 28, "Al 3p": 2, "the rest": 7}, "states_at_the_fermi_level_per_eV_per_atom_of_its_element": {"Pd 4d": 1.12, "Pt 5d": 1.22, "Al 3p": 0.14}}, "structure": {"cell": {"a": 5.486, "b": 10.979, "c": 3.923}, "sites": [["Pd", "2a", 0, 0, 0], ["Pd", "4g", -0.0012, 0.2558, 0], ["Pd", "4h", 0.2513, 0.8756, 0.5], ["Pt", "4h", 0.2453, 0.6212, 0.5], ["Al", "2c", 0, 0.5, 0]], "relaxed_in": "r²SCAN", "starting_structure": "a calculated one from the Alexandria database"}, "ground_state": {"method": "r²SCAN", "program": "our DFT code", "energy_above_hull_meV_per_atom": 7, "magnetic_order": "none"}, "notes_on_the_results": {"notes": ["Within 1.5 eV of the Fermi level the density of states, per eV and atom and averaged over about 0.1 eV, is highest (1.86) at the lower end of that range. Within 1.5 eV of the Fermi level it is lowest (0.26) at the upper end of that range."]}, "run_times": {"this_property": ["Our DFT code, r²SCAN single point with density of states (16 atoms, 252 k-points, 1,224-point k-mesh for the density of states): 57 s on 16 vCPUs (AMD EPYC)."]}}